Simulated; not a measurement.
{"formula": "Ba14Rh3Ag6", "space_group": "P3m1", "property": "electric field gradients and quadrupole couplings", "method": {"name": "r²SCAN", "program": "dft", "known_error": "In our tests on 74 crystals, 83 quadrupole couplings of various elements lay typically 10% from the measured ones, and within 25% four times in five, though small ones can be far off."}, "notes": ["The gradients are for atoms at rest. Vzz is the tensor's principal value of largest size. A coupling is the size of eQVzz/h, for the isotope's tabulated quadrupole moment Q (Stone, IAEA, INDC(NDS)-0833, 2021). A site's number counts its element's sites in the structure's order."], "caution": "Some of these results are doubtful; see the notes after them.", "values": {"sites": {"Ba1": {"Vzz_1e21_V_per_m2": 2.48, "asymmetry": 0.0, "Vzz_axis": "along c (towards a neighbouring Rh)", "isotope": "137Ba", "quadrupole_coupling_size_MHz": 14.2, "highest_NQR_line_MHz": 7.09}, "Ba2": {"Vzz_1e21_V_per_m2": 0.55, "asymmetry": 0.0, "Vzz_axis": "along c (towards a neighbouring Rh)", "isotope": "137Ba", "quadrupole_coupling_size_MHz": 3.12, "highest_NQR_line_MHz": 1.56}, "Ba3": {"Vzz_1e21_V_per_m2": 6.88, "asymmetry": 0.4, "Vzz_axis": "towards a neighbouring Rh", "isotope": "137Ba", "quadrupole_coupling_size_MHz": 39.2, "highest_NQR_line_MHz": 20.1}, "Ba4": {"Vzz_1e21_V_per_m2": 6.46, "asymmetry": 0.04, "Vzz_axis": "towards a neighbouring Rh", "isotope": "137Ba", "quadrupole_coupling_size_MHz": 36.9, "highest_NQR_line_MHz": 18.4}, "Ba5": {"Vzz_1e21_V_per_m2": 4.66, "asymmetry": 0.51, "Vzz_axis": "at 69° to its shortest bond (to Rh)", "isotope": "137Ba", "quadrupole_coupling_size_MHz": 26.6, "highest_NQR_line_MHz": 13.8}, "Ba6": {"Vzz_1e21_V_per_m2": 3.1, "asymmetry": 0.35, "Vzz_axis": "at 49° to its shortest bond (to Rh)", "isotope": "137Ba", "quadrupole_coupling_size_MHz": 17.7, "highest_NQR_line_MHz": 9.01}, "Rh1": {"Vzz_1e21_V_per_m2": 4.57, "asymmetry": 0.0}, "Rh2": {"Vzz_1e21_V_per_m2": 3.44, "asymmetry": 0.0}, "Rh3": {"Vzz_1e21_V_per_m2": 1.18, "asymmetry": 0.0}, "Ag1": {"Vzz_1e21_V_per_m2": 4.15, "asymmetry": 0.88}, "Ag2": {"Vzz_1e21_V_per_m2": 4.74, "asymmetry": 0.72}}}, "structure": {"cell": {"a": 11.654, "c": 7.964}, "sites": [["Ba", "1a", 0, 0, 0], ["Ba", "1b", "1/3", "2/3", 0.488], ["Ba", "3d", 0.122, 0.878, 0.4638], ["Ba", "3d", 0.2115, 0.7885, 0.9531], ["Ba", "3d", 0.5424, 0.4576, 0.2561], ["Ba", "3d", 0.7882, 0.2118, 0.7917], ["Rh", "1a", 0, 0, 0.6392], ["Rh", "1b", "1/3", "2/3", 0.1305], ["Rh", "1c", "2/3", "1/3", 0.0272], ["Ag", "3d", 0.4798, 0.5202, 0.6761], ["Ag", "3d", 0.8546, 0.1454, 0.1881]], "relaxed_in": "r²SCAN", "starting_structure": "a calculated one from the Alexandria database"}, "ground_state": {"method": "r²SCAN", "program": "dft", "energy_above_hull_meV_per_atom": 51, "magnetic_order": "none"}, "notes_on_the_results": {"notes": ["At Ba2, a coarser mesh of k-points changes the gradient by 7%.", "At Rh1, Rh2, Rh3, Ag1 and Ag2, a coarser mesh of k-points may change the gradient by up to a quarter, or by 0.04 × 10²¹ V/m² where it is small.", "Where the asymmetry is near 1, Vzz's sign and axis say little."]}, "run_times": {"this_property": ["r²SCAN single point with electric field gradients, 2 runs (23 atoms): 29 s (144 k-points) and 93 s (243 k-points) on 16 vCPUs."]}}